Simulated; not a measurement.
{"formula": "FeGe", "space_group": "P6/mmm", "property": "altermagnetism and spin splitting", "method": {"name": "r²SCAN", "program": "dft", "known_error": "Its classing of a given order agreed with a second analysis for all 137 antiferromagnets in our tests, so it is as sure as the calculated order and structure."}, "notes": ["The remaining notes are on the crystal's structure and ground state.", "r²SCAN puts the magnetic metals Cr, Fe and Co too low in energy beside many of their compounds, so one that has been made can seem unstable, most of all where that element is among its competing phases.", "r²SCAN can give a metal moments that are too large, or that the real one lacks, and can choose the wrong order."], "caution": "The crystal's structure or ground state is in some doubt; see the notes after the results.", "values": {"is_altermagnet": false, "largest_spin_moment_within_a_sphere_μB": 2.34}, "measured": ["Measured: ordered moment 1.67 μB (hexagonal, for Fe, 4.2 K).", "Measured: ordered moment 1.7 μB (hexagonal, for Fe, neutron diffraction)."], "structure": {"cell": {"a": 4.986, "c": 4.087}, "sites": [["Fe", "3f", 0.5, 0, 0], ["Ge", "1a", 0, 0, 0], ["Ge", "2d", "1/3", "2/3", 0.5]], "relaxed_in": "r²SCAN", "starting_structure": "a calculated one from the Materials Project"}, "ground_state": {"method": "r²SCAN", "program": "dft", "energy_above_hull_meV_per_atom": 58, "magnetic_order": "antiferromagnetic", "kind_of_order_is_decided_in_this_method": false}, "notes_on_the_results": {"notes": ["In the calculated order, spins are parallel out to 2.49 Å, and opposed in all of the Fe–Fe pairs at 4.09 Å and in none at 4.32 Å. The real crystal's pattern can be another.", "It isn't an altermagnet, since a translation takes one spin's atoms to the other's, which makes the two spins' bands the same at every k-point. None of the orders that were searched is one.", "The remaining notes are on the crystal's structure and ground state.", "The magnetic order is undecided, since the lowest states are too close to rank with confidence."]}}